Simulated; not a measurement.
{"property": "binding energies and charge levels of a defect pair", "host": "zinc-blende GaAs", "formula": "GaAs", "space_group": "F-43m", "defect": "As on a site of Ga next to Ga on a site of As", "symbol": "As_Ga–Ga_As", "method": "The defects' values and the gaps are calculated by DFT, and not measured. The main ones are the hybrid HSE06's, with r²SCAN's beside them where those were obtained. The program is the DFT code, a plane-wave PAW code, at 420 eV, with one mean-value k-point in each supercell. In every functional the cell is held at r²SCAN's lattice, and the host's sites and the distances between them are r²SCAN's. At each charge r²SCAN relaxed many starts in the small cell (sites, bonds made or broken, spins and random moves), and the best of those in the main cell. HSE06 then relaxed the best few at the charges that might be stable, with further starts where a carrier might settle on one atom. In the main cell the lowest states' energies add r²SCAN's change from that k-point to a 2×2×2 mesh. Charged cells have Kumagai and Oba's correction (Phys. Rev. B 89, 195205), by our own code, with the static permittivity. Band edges are the perfect crystal's in the same functional, a hybrid's from a coarse mesh plus r²SCAN's change to a fine one, and they aren't shifted to the measured gap. As a check of the size, r²SCAN's lowest structures were relaxed again in the large cell. There is no spin–orbit coupling, dispersion term or vibrational energy. Each run's spin is collinear and fixed. Open shells with no net spin were tried only on dangling bonds in a covalent crystal, or where some moments had turned over by themselves. Holes on separate anions were mostly tried only with parallel spins, so their net spin is undecided.", "known_error": "Against 60 measured levels of pairs, most of them in Si and none a deep one in an oxide, this method's HSE06 missed by 0.09 eV on average and by at most 0.42, so close levels or spins may be in the wrong order, and 14 of the 60 came out metastable or at or beyond a band's edge. Against 18 measured binding energies HSE06 missed by 0.21 eV on average and by at most 0.74, nearly always binding too strongly. Other functionals' values weren't checked against measurements. Levels in wide-gap oxides and nitrides are probably less sure, since they move with the share of exact exchange. The large cell moved about 95% of r²SCAN's levels and bindings by 0.09 eV or less, though it tends to move a layered host's further. Searching 61 defects again, with three times the random moves, found a lower state in HSE06 for 5 of them, by 0.2 to 0.5 eV, and at 7 of 183 stable charges.", "definitions": "The two parts are nearest neighbours of their kinds of site, and an interstitial lies beside its partner or on an atom beside it. A binding energy is the separate parts' energy less the pair's, so it's positive where they attract. At a fixed charge the parts share it in the cheapest way that their counted states allow, which may leave a hole (h⁺) or an electron (e⁻) to the crystal. At a given Fermi level each has its own stable charge, and electrons come and go at that level. A neutral defect is the lowest of its neutral state and its charged ones with their carriers given to the crystal, at the band's edge or self-trapped. Each charge has the lowest sites, shape and spin that were found for it, so a level may join states on unlike sites. Levels are thermodynamic. Stable charges, structures and unlabelled values are HSE06's. A level at or just beyond an edge is of a localised state, and may lie inside the real gap, above all where HSE06's is too narrow. Another functional's values are for the same charges, from its own valence band, and may lie outside its own gap. They're left out where no such state was obtained in it, or its lowest isn't counted. A state isn't counted if a carrier has over 30% of its weight spread on the far half of the atoms, so shallow, hydrogen-like levels are missing, and such a donor or acceptor shows as charged across the gap. Nor is one in which the host breaks down at an extreme charge, by joining its anions with more holes than the parts bring or by further atoms leaving their sites, though most that have a milder charge's shape do count, as do most pairs with v_O at +2. Such states weren't searched in full. A state's energy is its cell's less the perfect cell's, with its electrons exchanged at the valence band's top and no reservoir for its atoms. Its nearest atoms are in Å from its middle. An atom's moment is the spin in its share of the cell, which can be a neighbour's dangling bond's. A small v is a vacancy.", "notes_with_values_in_HSE06_unless_they_name_another_method": ["Some of these results are doubtful; see the notes after them."], "band_gap_eV": {"HSE06": 1.35, "r2SCAN": 0.96}, "binding_energies": {"at_fixed_charge": [{"reaction": "As_Ga(+2) + Ga_As(-1) → As_Ga–Ga_As(+1)", "binding_eV": {"HSE06": 1.92, "r2SCAN": 1.88, "r2SCAN_in_the_large_cell": 1.86}}, {"reaction": "As_Ga(+1) + Ga_As(-1) → As_Ga–Ga_As(0)", "binding_eV": {"HSE06": 2.26, "r2SCAN": 2.08, "r2SCAN_in_the_large_cell": 2.07}}, {"reaction": "As_Ga(0) + Ga_As(-2) → As_Ga–Ga_As(-2)", "binding_eV": {"HSE06": 1.62, "r2SCAN": 1.41, "r2SCAN_in_the_large_cell": 1.41}}], "by_fermi_level_in_HSE06": [{"fermi_level": "the valence band's top", "reaction": "As_Ga(+2) + Ga_As(+1) + 2 e⁻ → As_Ga–Ga_As(+1)", "binding_eV": {"HSE06": 1.28}}, {"fermi_level": "mid-gap", "reaction": "As_Ga(+1) + Ga_As(-1) → As_Ga–Ga_As(0)", "binding_eV": {"HSE06": 2.26}}, {"fermi_level": "the conduction band's bottom", "reaction": "As_Ga(0) + Ga_As(-2) → As_Ga–Ga_As(-2)", "binding_eV": {"HSE06": 1.62}}], "between_neutral_defects_in_HSE06": {"binding_eV": {"HSE06": 2.68}, "with_their_carriers_in_the_crystal": []}, "further_apart_in_r2SCAN": {"charge": 0, "about": "Some pairings beyond nearest neighbours, on the nearest pair's kinds of site, each relaxed once at its spin, with no search. A negative energy means that it's bound more strongly.", "pairings": [{"sites_apart_Å": 4.7, "energy_above_the_nearest_pair_eV": {"r2SCAN": 1.52}}]}}, "stable_charges_in_HSE06": [1, 0, -2], "charge_transition_levels": [{"transition": "(+1/0)", "above_valence_band_eV": {"HSE06": 0.14, "r2SCAN": 0.0, "r2SCAN_in_the_large_cell": 0.0}, "below_conduction_band_in_HSE06_eV": 1.21}, {"transition": "(0/-2)", "above_valence_band_eV": {"HSE06": 1.11, "r2SCAN": 0.9, "r2SCAN_in_the_large_cell": 0.9}, "below_conduction_band_in_HSE06_eV": 0.24}], "levels_of_metastable_charges_between": [{"transition": "(-1/-2)", "above_valence_band_eV": {"HSE06": 0.85, "r2SCAN": 0.72}, "below_conduction_band_in_HSE06_eV": 0.5}], "parts_alone": {"As_Ga": {"stable_charges_in_HSE06": [2, 1, 0], "charge_transition_levels": [{"transition": "(+2/+1)", "above_valence_band_eV": {"HSE06": 0.49, "r2SCAN": 0.2, "r2SCAN_in_the_large_cell": 0.22}, "below_conduction_band_in_HSE06_eV": 0.86}, {"transition": "(+1/0)", "above_valence_band_eV": {"HSE06": 0.85, "r2SCAN": 0.6, "r2SCAN_in_the_large_cell": 0.61}, "below_conduction_band_in_HSE06_eV": 0.49}]}, "Ga_As": {"stable_charges_in_HSE06": [1, 0, -1, -2], "charge_transition_levels": [{"transition": "(+1/0)", "above_valence_band_eV": {"HSE06": 0.2, "r2SCAN": 0.0, "r2SCAN_in_the_large_cell": 0.04}, "below_conduction_band_in_HSE06_eV": 1.15}, {"transition": "(0/-1)", "above_valence_band_eV": {"HSE06": 0.44, "r2SCAN": 0.26, "r2SCAN_in_the_large_cell": 0.23}, "below_conduction_band_in_HSE06_eV": 0.91}, {"transition": "(-1/-2)", "above_valence_band_eV": {"HSE06": 0.71, "r2SCAN": 0.53, "r2SCAN_in_the_large_cell": 0.54}, "below_conduction_band_in_HSE06_eV": 0.63}]}}, "states": [{"method": "HSE06, with r²SCAN's change to the finer mesh in its energy", "charge": 4, "stable_for_fermi_levels_eV": null, "net_spin_μB": 0, "structure": "One As lies on a 4-fold site of Ga, with 3 As at 2.47 Å and 1 Ga at 2.54 Å. One Ga lies on a 4-fold site of As, with 1 As at 2.54 Å and 3 Ga at 2.60 to 2.63 Å. Those two atoms are 2.54 Å apart.", "energy_eV": {"HSE06": 3.612}, "of_which_Kumagai_Oba_correction_eV": 1.133}, {"method": "HSE06", "charge": 3, "stable_for_fermi_levels_eV": null, "net_spin_μB": 1, "structure": "One Ga lies on a 4-fold site of As, with 1 As at 2.53 Å and 3 Ga at 2.53 to 2.75 Å. One As lies on a 4-fold site of Ga, with 3 As at 2.47 Å and 1 Ga at 2.53 Å. Those two atoms are 2.53 Å apart. Its largest moments, in μB, are 0.23 on Ga, 0.10 on Ga and 0.10 on Ga.", "energy_eV": {"HSE06": 2.943}, "of_which_Kumagai_Oba_correction_eV": 0.677}, {"method": "HSE06, with r²SCAN's change to the finer mesh in its energy", "charge": 2, "stable_for_fermi_levels_eV": null, "net_spin_μB": 2, "structure": "One Ga lies on a 4-fold site of As, with 1 As at 2.53 Å and 3 Ga at 2.53 to 2.54 Å. One As lies on a 4-fold site of Ga, with 3 As at 2.47 Å and 1 Ga at 2.53 Å. Those two atoms are 2.53 Å apart. Its largest moments, in μB, are 0.47 on Ga, 0.15 on Ga, 0.15 on Ga and 0.15 on Ga.", "energy_eV": {"HSE06": 2.714}, "of_which_Kumagai_Oba_correction_eV": 0.314}, {"method": "HSE06, with r²SCAN's change to the finer mesh in its energy", "charge": 1, "stable_for_fermi_levels_eV": [0.0, 0.14], "net_spin_μB": 1, "structure": "One As lies on a 4-fold site of Ga, with 3 As at 2.47 Å and 1 Ga at 2.51 Å. One Ga lies on a 4-fold site of As, with 3 Ga at 2.40 to 2.50 Å and 1 As at 2.51 Å. Those two atoms are 2.51 Å apart. Its largest moments, in μB, are 0.23 on Ga, 0.13 on Ga and 0.12 on Ga.", "energy_eV": {"HSE06": 2.605}, "of_which_Kumagai_Oba_correction_eV": 0.081, "nearest_atoms": ["As -0.74 -0.71 -0.73", "Ga 0.74 0.71 0.73", "Ga 2.07 -0.76 2.09", "As -2.18 -2.16 0.65", "As 0.64 -2.16 -2.17", "As -2.19 0.67 -2.18", "Ga 2.05 2.20 -0.76", "Ga -0.76 2.20 2.06"]}, {"method": "HSE06, with r²SCAN's change to the finer mesh in its energy", "charge": 0, "stable_for_fermi_levels_eV": [0.14, 1.11], "net_spin_μB": 0, "structure": "One Ga lies on a 4-fold site of As, with 3 Ga at 2.39 to 2.40 Å and 1 As at 2.49 Å. One As lies on a 4-fold site of Ga, with 3 As at 2.47 Å and 1 Ga at 2.49 Å. Those two atoms are 2.49 Å apart.", "energy_eV": {"HSE06": 2.746}, "of_which_Kumagai_Oba_correction_eV": 0, "nearest_atoms": ["Ga 0.72 0.72 0.72", "As -0.72 -0.72 -0.72", "Ga 2.05 2.04 -0.77", "Ga -0.77 2.04 2.05", "Ga 2.05 -0.77 2.05", "As 0.64 -2.18 -2.18", "As -2.18 -2.18 0.65", "As -2.18 0.64 -2.18"]}, {"method": "HSE06, with r²SCAN's change to the finer mesh in its energy", "charge": -1, "stable_for_fermi_levels_eV": null, "net_spin_μB": 1, "structure": "One As lies on a 4-fold site of Ga, with 1 Ga at 2.48 Å and 3 As at 2.52 to 2.53 Å. One Ga lies on a 4-fold site of As, with 3 Ga at 2.40 Å and 1 As at 2.48 Å. Those two atoms are 2.48 Å apart. Its largest moments, in μB, are 0.15 on As, 0.15 on As, 0.15 on As and 0.15 on As.", "energy_eV": {"HSE06": 4.111}, "of_which_Kumagai_Oba_correction_eV": 0.084}, {"method": "HSE06, with r²SCAN's change to the finer mesh in its energy", "charge": -2, "stable_for_fermi_levels_eV": [1.11, 1.35], "net_spin_μB": 0, "structure": "One Ga lies between the sites, with 3 As at 2.48 Å and 3 Ga at 2.92 to 2.96 Å. A 4-fold site of Ga is empty, 1.40 Å from the Ga.", "energy_eV": {"HSE06": 4.963}, "of_which_Kumagai_Oba_correction_eV": 0.343, "nearest_atoms": ["Ga -0.40 0.40 0.41", "As 1.65 -1.65 -1.67", "As -1.03 -1.92 1.02", "As 1.92 1.03 1.02", "As -1.01 1.01 -1.93", "Ga -2.38 2.38 -0.42", "Ga -2.42 -0.44 2.41", "Ga 0.45 2.42 2.41"], "next_state_found": {"method": "HSE06", "higher_by_eV": {"HSE06": 0.43}, "net_spin_μB": 0, "structure": "One Ga lies between the sites, with 3 As at 2.37 to 2.50 Å and 1 Ga at 2.49 Å. One As lies between the sites, with 3 Ga at 2.37 to 2.39 Å and 1 As at 2.99 Å. A 4-fold site of As is empty, 1.89 Å from the Ga and 1.20 Å from the As. A 4-fold site of Ga is empty, 1.21 Å from the Ga and 2.30 Å from the As. The two empty sites are 2.45 Å apart. Those two atoms are 2.37 Å apart."}}], "search": {"charges_tried": [-4, -3, -2, -1, 0, 1, 2, 3, 4, 5, 6], "r2SCAN_relaxations_in_the_small_cell": 501, "r2SCAN_relaxations_in_the_main_cell": 27, "HSE06_relaxations": 12}, "host_crystal": {"lattice": "relaxed in r²SCAN", "primitive_cell_Å": ["2.8335 -2.8335 0.0000", "-2.8335 0.0000 -2.8333", "2.8335 2.8335 0.0000"], "atoms_Å": ["Ga 0.0000 0.0000 0.0000", "As 1.4167 -1.4167 -1.4167"], "static_permittivity_in_r2SCAN_xx_yy_zz": [13.6, 13.6, 13.6], "supercells": {"small": {"atoms": 64, "nearest_image_Å": 11.3}, "main": {"atoms": 216, "nearest_image_Å": 17.0, "matrix": [[3, 6, 3], [3, 0, 3], [3, 0, -3]], "k_point": [0.23, -0.23, -0.25]}, "large": {"atoms": 440, "nearest_image_Å": 23.7}}}, "notes_on_the_results": {"notes_with_values_in_HSE06_unless_they_name_another_method": ["Ga_As(+1) has another spin within 0.1 eV, so its spin is undecided.", "Ga_As(0) has another spin within 0.1 eV, so its spin is undecided."]}, "run_times": ["search of many r²SCAN relaxations, four at a time, in the small cell, 15 runs (64 atoms): 1,050 to 2,534 s each on 16 vCPUs (AMD EPYC).", "r²SCAN relaxation, in the main cell: 72 s on 32 vCPUs (AMD EPYC).", "r²SCAN relaxation, in the main cell, 28 runs: 7 to 17 s each on one H100.", "HSE06 band edges, in the primitive cell (2 atoms): 15 s on 32 vCPUs (AMD EPYC).", "r²SCAN band edges, in the primitive cell, 2 runs (2 atoms): 6 to 25 s each on 32 vCPUs (AMD EPYC).", "HSE06 relaxation, in the main cell, 13 runs: 16 to 63 s each on one H100.", "r²SCAN single point, in the main cell on 2×2×2 k-points: 273 s on 32 vCPUs (AMD EPYC).", "r²SCAN single point, in the main cell on 2×2×2 k-points, 19 runs: 11 to 22 s each on one H100.", "r²SCAN single point, in the main cell, 8 runs: 5 to 9 s each on one H100.", "r²SCAN relaxation, in the large cell, 5 runs: 14 to 87 s each on one H100."]}